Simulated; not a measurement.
{"formula": "V2O5", "space_group": "P2_1/m", "property": "Raman spectrum", "method": {"name": "harmonic modes at Γ, from force constants by displacements in r²SCAN+rVV10, and Born charges and Raman tensors by perturbation theory in r²SCAN, with Placzek's formula for a powder's areas at 532 nm and 300 K, off resonance", "program": "The DFT code, with our own scripts for the modes, their symmetries and their areas", "known_error": "In our tests on 40 insulators, half of 110 measured Raman lines were met within 1.4%, and nine in ten within 7%; the line of largest area was the one that is measured strongest in 8 of 10 crystals (whose spectra we took from memory), and no efficiency was set against a measured one."}, "notes": ["Strongest means of largest area. Widths aren't calculated, and a narrow line may stand taller.", "Only a few kinds of bond are examined in naming a mode's motion, so it may also stretch others.", "The remaining notes are on the crystal's structure and ground state.", "The measured crystal that matches it was made under high pressure, and may be only metastable at normal pressure.", "A real form can lie above another if it is made at high pressure or temperature. DFT can also misrank two forms, as r²SCAN puts rutile above anatase, and hcp Co above bcc.", "The gap in r²SCAN+rVV10 is typically 20 to 30% too narrow, by our tests."], "caution": "Some of these results are doubtful; see the notes after them.", "structure": {"cell": {"a": 6.261, "b": 3.537, "c": 7.043, "beta": 90.46}, "sites": [["V", "2e", 0.1953, 0.25, 0.4002], ["V", "2e", 0.742, 0.25, 0.2181], ["O", "2e", 0.0369, 0.25, 0.1983], ["O", "2e", 0.261, 0.25, 0.6958], ["O", "2e", 0.4397, 0.25, 0.3242], ["O", "2e", 0.6765, 0.25, 0.0038], ["O", "2e", 0.8542, 0.25, 0.5325]], "relaxed_in": "r²SCAN+rVV10", "starting_structure": "a measured one from the Crystallography Open Database"}, "values": {"lines_allowed_by_symmetry": 21, "strongest_line_cm-1": 981, "strongest_line_percent_of_area": 15, "strongest_line_efficiency_1e-9_per_cm_per_sr": 1900, "total_efficiency_1e-9_per_cm_per_sr": 12000, "lines": [{"frequency_cm-1": 100, "symmetry": "Ag", "area_percent_of_strongest": 57, "kinetic_energy_and_motion": "V 78%, O 22%"}, {"frequency_cm-1": 111, "symmetry": "Bg", "area_percent_of_strongest": 23, "kinetic_energy_and_motion": "V 73%, O 27%"}, {"frequency_cm-1": 160, "symmetry": "Bg", "area_percent_of_strongest": 52, "kinetic_energy_and_motion": "V 86%"}, {"frequency_cm-1": 182, "symmetry": "Ag", "area_percent_of_strongest": 26, "kinetic_energy_and_motion": "V 57%, O 43%"}, {"frequency_cm-1": 213, "symmetry": "Ag", "area_percent_of_strongest": 11, "kinetic_energy_and_motion": "O 75%, V 25%"}, {"frequency_cm-1": 233, "symmetry": "Ag", "area_percent_of_strongest": 16, "kinetic_energy_and_motion": "V 57%, O 43%"}, {"frequency_cm-1": 244, "symmetry": "Bg", "area_percent_of_strongest": 5, "kinetic_energy_and_motion": "O 85%"}, {"frequency_cm-1": 260, "symmetry": "Ag", "area_percent_of_strongest": 89, "kinetic_energy_and_motion": "O 62%, V 38%"}, {"frequency_cm-1": 280, "symmetry": "Ag", "area_percent_of_strongest": 12, "kinetic_energy_and_motion": "O 82%, V 18%"}, {"frequency_cm-1": 293, "symmetry": "Bg", "area_percent_of_strongest": 46, "kinetic_energy_and_motion": "O 88%"}, {"frequency_cm-1": 314, "symmetry": "Bg", "area_percent_of_strongest": 25, "kinetic_energy_and_motion": "O 94%"}, {"frequency_cm-1": 336, "symmetry": "Ag", "area_percent_of_strongest": 53, "kinetic_energy_and_motion": "O 91%"}, {"frequency_cm-1": 360, "symmetry": "Ag", "area_percent_of_strongest": 2, "kinetic_energy_and_motion": "O 87%"}, {"frequency_cm-1": 439, "symmetry": "Ag", "area_percent_of_strongest": 19, "kinetic_energy_and_motion": "O 90%"}, {"frequency_cm-1": 486, "symmetry": "Ag", "area_percent_of_strongest": 19, "kinetic_energy_and_motion": "O 94%"}, {"frequency_cm-1": 521, "symmetry": "Bg", "area_percent_of_strongest": 4, "kinetic_energy_and_motion": "O 93%; stretches V–O"}, {"frequency_cm-1": 593, "symmetry": "Ag", "area_percent_of_strongest": 7, "kinetic_energy_and_motion": "O 80%, V 20%; stretches V–O"}, {"frequency_cm-1": 672, "symmetry": "Bg", "area_percent_of_strongest": 36, "kinetic_energy_and_motion": "O 98%; stretches V–O"}, {"frequency_cm-1": 745, "symmetry": "Ag", "area_percent_of_strongest": 6, "kinetic_energy_and_motion": "O 76%, V 24%; stretches V–O"}, {"frequency_cm-1": 981, "symmetry": "Ag", "area_percent_of_strongest": 100, "kinetic_energy_and_motion": "O 79%, V 21%; stretches V–O"}, {"frequency_cm-1": 1100, "symmetry": "Ag", "area_percent_of_strongest": 39, "kinetic_energy_and_motion": "O 74%, V 26%; stretches V–O"}], "optical_modes_by_where_symmetry_allows_them": {"Raman": "14Ag + 7Bg", "infrared": "6Au + 12Bu"}, "mean_electronic_permittivity": 6.11}, "measured": ["Measured on V2O5 (Pmmn): electronic permittivity 4."], "ground_state": {"method": "r²SCAN+rVV10", "program": "dft", "energy_above_hull_meV_per_atom": 16, "magnetic_order": "none"}, "notes_on_the_results": {"notes": ["The line at 260 cm⁻¹ is 89% as strong as the strongest, so a small error could make them change places.", "In the vibration at 981 cm⁻¹, with the largest move of an atom taken as 0.1 Å, the first-order changes of length include −0.03 to +0.13 Å for V–O (1.56 to 1.87 Å long, and changing most at 1.62).", "With a least direct gap of only 2.11 eV in r²SCAN+rVV10, the Raman strengths are rough, and in our test a gap of 1.2 eV gave ZnO the wrong strongest line. They grow fast as a gap narrows, so any error in the gap shows in them, and a laser of 2.33 eV that is near the real gap, or above it, gives other strengths, by resonance.", "A separate calculation of its harmonic spectrum, by frozen waves, found no imaginary mode at its own wavevectors.", "The remaining notes are on the crystal's structure and ground state.", "The crystal lies 16 meV per atom above another structure of this formula, one from our own calculations in space group P4/n."]}, "run_times": {"this_property": ["r²SCAN+rVV10 finite-difference Γ-point phonons with their ground state (14 atoms, 96 k-points): 2.7 min on 4 vCPUs (AMD EPYC 9R45).", "r²SCAN DFPT permittivity and Born charges with their ground state (14 atoms, 96 k-points, further k-points of its own for the field's response): 10 s on 16 vCPUs (AMD EPYC).", "r²SCAN DFPT Raman tensors and χ⁽²⁾ with their ground state (14 atoms, 112 k-points, further k-points of its own for the field's response): 84 s on 16 vCPUs (AMD EPYC).", "Together these used 36 vCPU-minutes."]}}